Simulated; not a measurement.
{"material": "amorphous Hf₀.₉Si₀.₁O₂ on Si₃Ge", "family": "amorphous insulators on silicon, germanium and other cubic channels", "design": {"channel": "Si3Ge", "host": "Hf", "guest": "Si", "share": 0.1, "nitrogen": 0}, "what": "one periodic stack of amorphous Hf₀.₉Si₀.₁O₂ and Si₃Ge(001), with two interfaces", "formula": "Hf34Ge24O92Si68", "method": "A stack is periodic, with two abrupt interfaces on Si₃Ge(001), and has no native oxide, interlayer, hydrogen or fixed charge. The insulator has just enough extra anions to take the electrons of the faces' cut bonds. The channel is an unstrained, ordered cell of eight atoms, and not a random alloy. The insulator was melted and quenched between the faces by the learned potential PET-MAD, with every mass set to 25 u, under restraints that keep the channel whole, its back bonds free of anions, the anions apart and the film unpolarised. Then r²SCAN relaxed it for up to about eight steps at one k-point, with the channel's inner planes held, and lined up the two sides by the potentials at their atoms. The insulator's edges are medians over 6 cells of the glass alone, which PET-MAD quenched and r²SCAN relaxed. They are from PBE0 with 1/ε∞ of exact exchange, in one snapshot of PET-MAD's zero-point and 300 K vibrations. The channel's edges are HSE06's at r²SCAN's lattice, with the valence edge raised as spin–orbit coupling raises r²SCAN's. The code is our DFT code, but for the channel's lattice and spin–orbit shift and the glass's ε∞, which are VASP's.", "check_against_measurements": {"summary": "This method failed its check, against internal photoemission from one group on 12 channels and photoemission from seven groups on silicon. Between channels, a change in the insulator's conduction edge over the channel's valence edge was 0.68 eV off (root mean square), where 0.5 was allowed and predicting no change gives 0.70. A change of insulator was 0.69 eV off for electrons, against 0.64, and 0.87 for holes, against 0.92. Without silica, both were about twice as far off as predicting no change. Against internal photoemission, the conduction edges of insulators other than silica lay 0.5 eV too low on silicon, on average, and 0.5 eV too high on germanium. Barriers for holes were 0.7 eV too high on average, and Al₂O₃'s and HfO₂'s on silicon 0.9 to 2.3 eV too high. Nine of the alloy channels weren't compared, SiGe among them. The channel's gap, which the barrier for electrons subtracts, is unchecked, as are the density, the permittivity and the bonds.", "properties": {}}, "caveats": ["The potential feels no long-range field, and it sets where the ions near the interface end up, and so the interface's dipole. Melting eight pairs again in r²SCAN moved their mean barriers by up to 0.7 eV, and the standard errors leave that out.", "A stack has a gap if r²SCAN gives it over 0.3 eV at its one k-point. The others are averaged in, and the mean is unsound if they are the majority.", "By our own rule, a cell is partly crystallised if its cations' strongest Bragg peak is over half a perfect crystal's. Glassy ones have 0.15 to 0.4 of it, and some lie between.", "The hybrid's gaps of these glasses can miss those of real films by about 2 eV either way. Silica's is 9.9 eV against a measured 8.9 (Afanas'ev and Stesmans, 2000)."], "against_photoemission": "This very pair wasn't compared. In the check's Hf₀.₉Si₀.₁O₂ on Si, the insulator's conduction edge over the channel's valence edge is 0.25 eV below one group's measured value, and the barrier for holes is 0.63 eV above one group's measured value. This design may miss by another amount.", "this_stack": {"electron_barrier_ev": 1.871, "hole_barrier_ev": 3.693, "r2scan_gap_at_one_k_point_ev": 1.094}, "mean_of_all_stacks": {"electron_barrier_ev": 2.022, "hole_barrier_ev": 3.543, "percent_with_a_gap": 90.0}, "partly_crystallised": false, "strongest_bragg_peak_of_the_cations": 0.216, "mean_atom_of_the_channel_faces": {"bonds_to_insulator_anions": 2.0, "bonds_to_insulator_cations": 0.0, "bonds_along_the_face": 0.0, "share_with_under_four_bonds": 0.0}, "largest_force_left_ev_angstrom": 0.098, "quench_ps": 13.8, "structure_from_learned_potential": {"lattice_angstrom": [[10.99, 0.0, 0.0], [0.0, 10.99, 0.0], [0.0, 0.0, 30.591]], "sites_fractional": [["Si", 0.0196, 0.019, 0.4534], ["Si", 0.2236, 0.2253, 0.4524], ["Si", 0.9706, 0.477, 0.4481], ["Si", 0.2845, 0.7717, 0.4526], ["Si", 0.4784, 0.9856, 0.4461], ["Si", 0.7747, 0.2643, 0.4636], ["Si", 0.5232, 0.5147, 0.4457], ["Si", 0.7199, 0.7231, 0.4448], ["Ge", 0.1183, 0.3682, 0.4066], ["Si", 0.3681, 0.1274, 0.4049], ["Ge", 0.1244, 0.8688, 0.4096], ["Si", 0.3788, 0.6268, 0.4049], ["Ge", 0.6305, 0.3602, 0.4088], ["Si", 0.8752, 0.1272, 0.4107], ["Ge", 0.6174, 0.8717, 0.4027], ["Si", 0.8708, 0.6215, 0.4035], ["Si", 0.9944, 0.246, 0.3603], ["Ge", 0.2462, 0.9974, 0.36], ["Si", 0.9994, 0.7482, 0.3612], ["Ge", 0.248, 0.4993, 0.3613], ["Si", 0.4984, 0.2472, 0.3609], ["Ge", 0.7518, 0.0029, 0.3616], ["Si", 0.4962, 0.7473, 0.3574], ["Ge", 0.7475, 0.4935, 0.3593], ["Si", 0.1236, 0.1264, 0.3144], ["Si", 0.3764, 0.3736, 0.3144], ["Si", 0.1236, 0.6264, 0.3144], ["Si", 0.3764, 0.8736, 0.3144], ["Si", 0.6236, 0.1264, 0.3144], ["Si", 0.8764, 0.3736, 0.3144], ["Si", 0.6236, 0.6264, 0.3144], ["Si", 0.8764, 0.8736, 0.3144], ["Si", 0.9986, 0.0014, 0.2704], ["Si", 0.2514, 0.2486, 0.2704], ["Si", 0.9986, 0.5014, 0.2704], ["Si", 0.2514, 0.7486, 0.2704], ["Si", 0.4986, 0.0014, 0.2704], ["Si", 0.7514, 0.2486, 0.2704], ["Si", 0.4986, 0.5014, 0.2704], ["Si", 0.7514, 0.7486, 0.2704], ["Ge", 0.1236, 0.3736, 0.2255], ["Si", 0.3764, 0.1264, 0.2255], ["Ge", 0.1236, 0.8736, 0.2255], ["Si", 0.3764, 0.6264, 0.2255], ["Ge", 0.6236, 0.3736, 0.2255], ["Si", 0.8764, 0.1264, 0.2255], ["Ge", 0.6236, 0.8736, 0.2255], ["Si", 0.8764, 0.6264, 0.2255], ["Si", 0.9986, 0.2486, 0.1796], ["Ge", 0.2514, 0.0014, 0.1796], ["Si", 0.9986, 0.7486, 0.1796], ["Ge", 0.2514, 0.5014, 0.1796], ["Si", 0.4986, 0.2486, 0.1796], ["Ge", 0.7514, 0.0014, 0.1796], ["Si", 0.4986, 0.7486, 0.1796], ["Ge", 0.7514, 0.5014, 0.1796], ["Si", 0.1236, 0.1264, 0.1347], ["Si", 0.3764, 0.3736, 0.1347], ["Si", 0.1236, 0.6264, 0.1347], ["Si", 0.3764, 0.8736, 0.1347], ["Si", 0.6236, 0.1264, 0.1347], ["Si", 0.8764, 0.3736, 0.1347], ["Si", 0.6236, 0.6264, 0.1347], ["Si", 0.8764, 0.8736, 0.1347], ["Si", 0.0032, 0.001, 0.0882], ["Si", 0.2478, 0.2502, 0.0906], ["Si", 0.0008, 0.5014, 0.0874], ["Si", 0.2448, 0.7552, 0.0912], ["Si", 0.5034, 0.9987, 0.0918], ["Si", 0.7502, 0.2506, 0.0895], ["Si", 0.5015, 0.5048, 0.0906], ["Si", 0.7592, 0.7391, 0.0905], ["Ge", 0.1261, 0.3729, 0.0417], ["Si", 0.3816, 0.1299, 0.0495], ["Ge", 0.1312, 0.8762, 0.0391], ["Si", 0.3758, 0.6378, 0.0502], ["Ge", 0.6299, 0.3834, 0.0436], ["Si", 0.8764, 0.1275, 0.0449], ["Ge", 0.6297, 0.8646, 0.0501], ["Si", 0.8824, 0.6271, 0.0389], ["Si", 0.9828, 0.2611, 0.9986], ["Ge", 0.3011, 0.9908, 0.9946], ["Si", 0.9829, 0.7754, 0.9942], ["Ge", 0.2807, 0.496, 0.0009], ["Si", 0.4813, 0.2734, 0.006], ["Ge", 0.7631, 0.9765, 0.0026], ["Si", 0.4931, 0.7619, 0.0043], ["Ge", 0.773, 0.4811, 0.9876], ["O", 0.5865, 0.3873, 0.7357], ["Hf", 0.653, 0.2022, 0.7344], ["O", 0.7047, 0.956, 0.5613], ["O", 0.3894, 0.6212, 0.679], ["Hf", 0.5707, 0.3208, 0.8547], ["O", 0.491, 0.8547, 0.8045], ["O", 0.2535, 0.85, 0.8973], ["O", 0.1686, 0.0609, 0.5911], ["O", 0.5429, 0.0534, 0.4872], ["O", 0.7828, 0.3445, 0.6461], ["O", 0.1796, 0.8283, 0.5906], ["Hf", 0.0195, 0.7687, 0.6125], ["O", 0.1001, 0.7092, 0.8434], ["O", 0.5513, 0.8013, 0.7156], ["Hf", 0.3082, 0.9564, 0.6094], ["O", 0.7774, 0.5717, 0.7087], ["Si", 0.3452, 0.5162, 0.8117], ["Hf", 0.5967, 0.0992, 0.5461], ["O", 0.723, 0.4174, 0.8429], ["O", 0.2083, 0.4552, 0.8065], ["O", 0.9123, 0.5079, 0.7854], ["Hf", 0.9459, 0.6838, 0.8144], ["Hf", 0.5004, 0.7445, 0.6499], ["Hf", 0.8505, 0.8731, 0.5352], ["O", 0.2989, 0.2808, 0.5911], ["O", 0.581, 0.0223, 0.7529], ["O", 0.8845, 0.3634, 0.9867], ["O", 0.9023, 0.6413, 0.6415], ["O", 0.4555, 0.3784, 0.6552], ["O", 0.5447, 0.1528, 0.6825], ["O", 0.9257, 0.7139, 0.5558], ["O", 0.3529, 0.8696, 0.6679], ["O", 0.0309, 0.1105, 0.7069], ["O", 0.028, 0.5384, 0.4919], ["Si", 0.837, 0.9817, 0.8364], ["Hf", 0.8217, 0.2848, 0.5823], ["O", 0.3416, 0.2821, 0.7385], ["O", 0.4716, 0.4491, 0.4885], ["O", 0.1224, 0.2671, 0.7623], ["O", 0.0863, 0.013, 0.8944], ["O", 0.8613, 0.0904, 0.8708], ["Hf", 0.2756, 0.6815, 0.5622], ["O", 0.8829, 0.8795, 0.9843], ["O", 0.0788, 0.9137, 0.7568], ["O", 0.2441, 0.9372, 0.8209], ["O", 0.8712, 0.8645, 0.6846], ["Hf", 0.5304, 0.046, 0.9313], ["O", 0.6231, 0.6183, 0.46], ["O", 0.54, 0.1918, 0.968], ["O", 0.8632, 0.0408, 0.7882], ["Hf", 0.0738, 0.8262, 0.8916], ["O", 0.0603, 0.6476, 0.7502], ["O", 0.5269, 0.2741, 0.5638], ["Si", 0.8251, 0.4669, 0.8814], ["Hf", 0.1235, 0.2284, 0.5974], ["O", 0.2917, 0.5685, 0.9492], ["Hf", 0.9778, 0.531, 0.5525], ["O", 0.3802, 0.8834, 0.4636], ["O", 0.6964, 0.1517, 0.6036], ["O", 0.3952, 0.5661, 0.7663], ["O", 0.7928, 0.0967, 0.6934], ["O", 0.45, 0.0526, 0.5833], ["O", 0.3875, 0.3753, 0.988], ["Hf", 0.7379, 0.4742, 0.7644], ["O", 0.6963, 0.9344, 0.8304], ["O", 0.9254, 0.3574, 0.8838], ["O", 0.2818, 0.7884, 0.7573], ["Hf", 0.2341, 0.6777, 0.7102], ["O", 0.037, 0.7392, 0.947], ["O", 0.1245, 0.1196, 0.466], ["O", 0.1136, 0.6036, 0.5864], ["Hf", 0.3821, 0.7922, 0.8532], ["Si", 0.2214, 0.9173, 0.7692], ["Hf", 0.2651, 0.2717, 0.8055], ["Hf", 0.0713, 0.4518, 0.7529], ["O", 0.8712, 0.3782, 0.4689], ["O", 0.2929, 0.0245, 0.7403], ["O", 0.7672, 0.7868, 0.4887], ["O", 0.3266, 0.0672, 0.9416], ["O", 0.6853, 0.9869, 0.9522], ["O", 0.8077, 0.2989, 0.739], ["O", 0.2705, 0.283, 0.4979], ["Hf", 0.4541, 0.5815, 0.921], ["O", 0.7586, 0.491, 0.929], ["O", 0.8102, 0.4742, 0.5771], ["O", 0.8422, 0.7799, 0.7637], ["O", 0.585, 0.1511, 0.8798], ["O", 0.0939, 0.7415, 0.6741], ["O", 0.1659, 0.2094, 0.8587], ["Hf", 0.9254, 0.9826, 0.7327], ["O", 0.0025, 0.3423, 0.5631], ["O", 0.5035, 0.7351, 0.8932], ["O", 0.4473, 0.9676, 0.8763], ["O", 0.2198, 0.494, 0.7147], ["Hf", 0.4718, 0.9868, 0.7003], ["O", 0.5173, 0.4235, 0.9025], ["Hf", 0.386, 0.3695, 0.5374], ["O", 0.2508, 0.7163, 0.5001], ["Hf", 0.6384, 0.7938, 0.7721], ["O", 0.9049, 0.9116, 0.6015], ["O", 0.3538, 0.6048, 0.8531], ["O", 0.6535, 0.6232, 0.7865], ["Hf", 0.4542, 0.2233, 0.6256], ["O", 0.9595, 0.9727, 0.4991], ["O", 0.6085, 0.2099, 0.7988], ["Hf", 0.9999, 0.1915, 0.891], ["Hf", 0.4124, 0.4441, 0.7128], ["O", 0.4323, 0.8863, 0.9798], ["O", 0.331, 0.1025, 0.6593], ["O", 0.7479, 0.2219, 0.5161], ["Hf", 0.761, 0.9965, 0.6342], ["O", 0.4083, 0.7838, 0.5919], ["O", 0.5424, 0.6514, 0.9739], ["O", 0.9794, 0.4239, 0.6996], ["O", 0.8719, 0.5984, 0.8645], ["Hf", 0.5411, 0.0421, 0.8217], ["Hf", 0.9224, 0.2579, 0.6833], ["Hf", 0.2635, 0.0427, 0.8775], ["O", 0.1275, 0.2707, 0.6603], ["O", 0.3503, 0.5234, 0.5651], ["Hf", 0.9219, 0.6968, 0.7071], ["O", 0.5994, 0.9234, 0.6496], ["Hf", 0.7621, 0.5282, 0.6418], ["Hf", 0.2097, 0.1757, 0.7078], ["O", 0.4162, 0.3849, 0.8221], ["O", 0.0324, 0.1976, 0.9545], ["O", 0.6204, 0.6248, 0.6302], ["O", 0.919, 0.8595, 0.8482], ["O", 0.3751, 0.1401, 0.828], ["O", 0.9347, 0.1813, 0.6191]]}, "structure_after_r2scan": {"lattice_angstrom": [[10.99, 0.0, 0.0], [0.0, 10.99, 0.0], [0.0, 0.0, 30.591]], "sites_fractional": [["Si", 0.0205, 0.021, 0.4524], ["Si", 0.2247, 0.2254, 0.4517], ["Si", 0.971, 0.4774, 0.4468], ["Si", 0.2863, 0.7719, 0.4516], ["Si", 0.4787, 0.9853, 0.4455], ["Si", 0.7762, 0.2652, 0.4618], ["Si", 0.524, 0.5163, 0.4456], ["Si", 0.7199, 0.723, 0.4437], ["Ge", 0.1201, 0.3691, 0.4065], ["Si", 0.3696, 0.1282, 0.405], ["Ge", 0.1239, 0.8678, 0.4103], ["Si", 0.3799, 0.6273, 0.405], ["Ge", 0.6286, 0.3603, 0.4091], ["Si", 0.8765, 0.1279, 0.4103], ["Ge", 0.6183, 0.8726, 0.4025], ["Si", 0.8716, 0.6227, 0.4032], ["Si", 0.9955, 0.247, 0.3599], ["Ge", 0.2467, 0.9974, 0.3601], ["Si", 0.9998, 0.7486, 0.3606], ["Ge", 0.2493, 0.5004, 0.3609], ["Si", 0.4986, 0.2474, 0.3604], ["Ge", 0.7527, 0.0036, 0.361], ["Si", 0.4967, 0.7478, 0.3572], ["Ge", 0.7477, 0.4933, 0.3591], ["Si", 0.1236, 0.1264, 0.3144], ["Si", 0.3764, 0.3736, 0.3144], ["Si", 0.1236, 0.6264, 0.3144], ["Si", 0.3764, 0.8736, 0.3144], ["Si", 0.6236, 0.1264, 0.3144], ["Si", 0.8764, 0.3736, 0.3144], ["Si", 0.6236, 0.6264, 0.3144], ["Si", 0.8764, 0.8736, 0.3144], ["Si", 0.9986, 0.0014, 0.2704], ["Si", 0.2514, 0.2486, 0.2704], ["Si", 0.9986, 0.5014, 0.2704], ["Si", 0.2514, 0.7486, 0.2704], ["Si", 0.4986, 0.0014, 0.2704], ["Si", 0.7514, 0.2486, 0.2704], ["Si", 0.4986, 0.5014, 0.2704], ["Si", 0.7514, 0.7486, 0.2704], ["Ge", 0.1236, 0.3736, 0.2255], ["Si", 0.3764, 0.1264, 0.2255], ["Ge", 0.1236, 0.8736, 0.2255], ["Si", 0.3764, 0.6264, 0.2255], ["Ge", 0.6236, 0.3736, 0.2255], ["Si", 0.8764, 0.1264, 0.2255], ["Ge", 0.6236, 0.8736, 0.2255], ["Si", 0.8764, 0.6264, 0.2255], ["Si", 0.9986, 0.2486, 0.1796], ["Ge", 0.2514, 0.0014, 0.1796], ["Si", 0.9986, 0.7486, 0.1796], ["Ge", 0.2514, 0.5014, 0.1796], ["Si", 0.4986, 0.2486, 0.1796], ["Ge", 0.7514, 0.0014, 0.1796], ["Si", 0.4986, 0.7486, 0.1796], ["Ge", 0.7514, 0.5014, 0.1796], ["Si", 0.1236, 0.1264, 0.1347], ["Si", 0.3764, 0.3736, 0.1347], ["Si", 0.1236, 0.6264, 0.1347], ["Si", 0.3764, 0.8736, 0.1347], ["Si", 0.6236, 0.1264, 0.1347], ["Si", 0.8764, 0.3736, 0.1347], ["Si", 0.6236, 0.6264, 0.1347], ["Si", 0.8764, 0.8736, 0.1347], ["Si", 0.0023, 0.0015, 0.0882], ["Si", 0.2468, 0.2507, 0.0906], ["Si", 0.0003, 0.501, 0.0872], ["Si", 0.2443, 0.7548, 0.0913], ["Si", 0.5025, 0.9991, 0.092], ["Si", 0.7492, 0.2519, 0.0894], ["Si", 0.5027, 0.504, 0.0903], ["Si", 0.7576, 0.7407, 0.0906], ["Ge", 0.1246, 0.3719, 0.0411], ["Si", 0.3809, 0.1305, 0.0499], ["Ge", 0.1286, 0.8754, 0.039], ["Si", 0.3746, 0.6366, 0.0507], ["Ge", 0.6287, 0.3823, 0.0419], ["Si", 0.874, 0.1278, 0.0449], ["Ge", 0.6281, 0.8661, 0.0499], ["Si", 0.8806, 0.6283, 0.0391], ["Si", 0.9792, 0.261, 0.9988], ["Ge", 0.2964, 0.9915, 0.9964], ["Si", 0.9788, 0.7769, 0.9947], ["Ge", 0.279, 0.4958, 0.0019], ["Si", 0.4774, 0.2725, 0.0055], ["Ge", 0.7612, 0.9779, 0.0027], ["Si", 0.4901, 0.7624, 0.0053], ["Ge", 0.7744, 0.4826, 0.9884], ["O", 0.5845, 0.3874, 0.7369], ["Hf", 0.6495, 0.2036, 0.7355], ["O", 0.7037, 0.9535, 0.5615], ["O", 0.3916, 0.6217, 0.6814], ["Hf", 0.5673, 0.3188, 0.8569], ["O", 0.4846, 0.8539, 0.8045], ["O", 0.2452, 0.8468, 0.8966], ["O", 0.1713, 0.0617, 0.5922], ["O", 0.5431, 0.0517, 0.4873], ["O", 0.7833, 0.3446, 0.6453], ["O", 0.1809, 0.8288, 0.5897], ["Hf", 0.02, 0.7693, 0.6106], ["O", 0.0939, 0.7073, 0.8423], ["O", 0.5526, 0.8044, 0.7159], ["Hf", 0.3098, 0.9553, 0.6095], ["O", 0.7774, 0.5702, 0.7081], ["Si", 0.3411, 0.51, 0.8143], ["Hf", 0.5977, 0.0984, 0.5458], ["O", 0.7175, 0.4181, 0.8433], ["O", 0.2036, 0.4533, 0.8064], ["O", 0.9108, 0.5048, 0.7847], ["Hf", 0.9415, 0.6833, 0.8129], ["Hf", 0.5008, 0.744, 0.6505], ["Hf", 0.8501, 0.8739, 0.5338], ["O", 0.2999, 0.2808, 0.5911], ["O", 0.5761, 0.024, 0.7536], ["O", 0.885, 0.3652, 0.9845], ["O", 0.9003, 0.6426, 0.6401], ["O", 0.4523, 0.3772, 0.6568], ["O", 0.5461, 0.1533, 0.6827], ["O", 0.9251, 0.7148, 0.5542], ["O", 0.3513, 0.8677, 0.6687], ["O", 0.0293, 0.1098, 0.7067], ["O", 0.0285, 0.5393, 0.4908], ["Si", 0.8317, 0.9804, 0.8355], ["Hf", 0.8238, 0.2859, 0.5814], ["O", 0.337, 0.2819, 0.7392], ["O", 0.4736, 0.4517, 0.489], ["O", 0.1175, 0.2665, 0.7617], ["O", 0.0769, 0.0085, 0.8941], ["O", 0.8523, 0.0879, 0.8705], ["Hf", 0.277, 0.6811, 0.5615], ["O", 0.8806, 0.882, 0.9832], ["O", 0.075, 0.9113, 0.755], ["O", 0.2347, 0.9344, 0.8209], ["O", 0.8708, 0.8663, 0.6817], ["Hf", 0.5214, 0.0408, 0.9326], ["O", 0.6248, 0.6184, 0.4603], ["O", 0.5306, 0.1911, 0.9662], ["O", 0.8603, 0.0402, 0.7876], ["Hf", 0.0661, 0.8224, 0.8916], ["O", 0.0541, 0.6472, 0.7489], ["O", 0.5278, 0.2737, 0.5645], ["Si", 0.8203, 0.4668, 0.8817], ["Hf", 0.1246, 0.2289, 0.5972], ["O", 0.2882, 0.5683, 0.9499], ["Hf", 0.9779, 0.5317, 0.5511], ["O", 0.3807, 0.8837, 0.4635], ["O", 0.7022, 0.1504, 0.6023], ["O", 0.4014, 0.5567, 0.7701], ["O", 0.7917, 0.0959, 0.6927], ["O", 0.4515, 0.0518, 0.5838], ["O", 0.3842, 0.3751, 0.9874], ["Hf", 0.7365, 0.4751, 0.7647], ["O", 0.6911, 0.9331, 0.8285], ["O", 0.917, 0.3538, 0.884], ["O", 0.2773, 0.7844, 0.7581], ["Hf", 0.2314, 0.6806, 0.7091], ["O", 0.0315, 0.7375, 0.9472], ["O", 0.126, 0.12, 0.4661], ["O", 0.1133, 0.6051, 0.5848], ["Hf", 0.375, 0.7891, 0.8529], ["Si", 0.2167, 0.9149, 0.7691], ["Hf", 0.256, 0.2684, 0.8066], ["Hf", 0.0692, 0.4505, 0.7523], ["O", 0.8713, 0.3801, 0.4682], ["O", 0.2889, 0.0214, 0.7406], ["O", 0.7671, 0.7901, 0.4872], ["O", 0.3157, 0.063, 0.9421], ["O", 0.6785, 0.9874, 0.953], ["O", 0.8049, 0.2985, 0.7389], ["O", 0.2726, 0.2839, 0.4973], ["Hf", 0.4504, 0.5816, 0.9221], ["O", 0.756, 0.4948, 0.9294], ["O", 0.811, 0.4749, 0.5764], ["O", 0.8407, 0.7865, 0.7612], ["O", 0.5755, 0.1477, 0.8803], ["O", 0.0922, 0.7407, 0.6724], ["O", 0.1556, 0.2061, 0.8587], ["Hf", 0.9211, 0.9817, 0.7318], ["O", 0.004, 0.3433, 0.5624], ["O", 0.4973, 0.7349, 0.8927], ["O", 0.4387, 0.9648, 0.8765], ["O", 0.2192, 0.4985, 0.7161], ["Hf", 0.4732, 0.9867, 0.7], ["O", 0.5179, 0.425, 0.9038], ["Hf", 0.388, 0.3696, 0.5369], ["O", 0.2543, 0.7155, 0.4996], ["Hf", 0.6364, 0.7992, 0.7733], ["O", 0.9079, 0.9139, 0.5996], ["O", 0.3461, 0.601, 0.855], ["O", 0.6611, 0.6288, 0.787], ["Hf", 0.4526, 0.224, 0.6258], ["O", 0.9584, 0.9748, 0.4981], ["O", 0.6016, 0.2108, 0.7997], ["Hf", 0.9914, 0.1881, 0.8914], ["Hf", 0.4089, 0.4436, 0.7145], ["O", 0.4278, 0.8867, 0.9804], ["O", 0.3333, 0.0999, 0.66], ["O", 0.7487, 0.2224, 0.5147], ["Hf", 0.7626, 0.9941, 0.6328], ["O", 0.409, 0.7815, 0.5928], ["O", 0.5393, 0.6548, 0.9735], ["O", 0.9804, 0.4204, 0.6985], ["O", 0.8701, 0.5958, 0.8632], ["Hf", 0.5322, 0.0427, 0.8224], ["Hf", 0.9196, 0.2554, 0.6831], ["Hf", 0.2544, 0.0393, 0.8779], ["O", 0.1322, 0.269, 0.66], ["O", 0.349, 0.5222, 0.5652], ["Hf", 0.9188, 0.6985, 0.7054], ["O", 0.5994, 0.9225, 0.6491], ["Hf", 0.7625, 0.528, 0.6408], ["Hf", 0.2083, 0.1734, 0.7078], ["O", 0.4061, 0.3772, 0.8268], ["O", 0.0257, 0.1943, 0.9545], ["O", 0.6198, 0.6242, 0.6307], ["O", 0.9125, 0.8578, 0.8472], ["O", 0.3651, 0.1344, 0.8271], ["O", 0.9372, 0.1832, 0.6189]]}, "definitions": "The barrier for holes is the channel's valence edge less the insulator's, and that for electrons is the insulator's conduction edge less the channel's. By our own rule, the glass's valence edge passes over one filled level for every 20 anions, which in oxides usually puts it 0.2 to 0.7 eV under the highest, and with nitrogen can put it further. Its conduction edge passes over up to as many empty levels that are spread over fewer than ten atoms.", "run_times": ["r²SCAN and HSE06 on the channel's crystal in our DFT code (8 atoms): 120 s on 16 vCPUs (Intel Xeon).", "melt, quench and vibrations of the glass with PET-MAD, 6 runs (99 atoms): 1,576 to 2,757 s each on 4 vCPUs (AMD EPYC).", "r²SCAN relaxation of the glass in our DFT code, 6 runs (99 atoms): 158 to 299 s each on 16 vCPUs (AMD EPYC, Intel Xeon).", "levels of the glass in our DFT code, once with HSE06 and twice with dielectric-dependent PBE0, 6 runs (99 atoms): 419 to 753 s each on 16 vCPUs (AMD EPYC, Intel Xeon).", "melt and quench of the insulator on the channel with PET-MAD, 10 runs (218 atoms): 478 to 1,137 s each on 16 vCPUs (AMD EPYC, Intel Xeon).", "r²SCAN relaxation of the stack in our DFT code, 10 runs (218 atoms): 146 to 485 s each on 16 vCPUs (AMD EPYC, Intel Xeon)."]}